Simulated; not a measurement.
{"formula": "Y2Au2In", "space_group": "P4/mbm", "property": "surface energy and work function", "of": {"face": "(1 0 0)", "termination": "half a plane of In, with Au at 1.01 Å beneath it as cut"}, "method": {"name": "r²SCAN on a slab", "program": "dft", "known_error": "In our r²SCAN tests, work functions were 0.2 eV too low on average and up to 0.7 (37 faces of 16 crystals), and five elements' mean surface energies within 21% of measurement; compounds' are untested."}, "notes": ["The surface stress is rough: in our test on one face of a metal, it went from 0.8 to 1.9 N/m with the mesh and the thickness.", "The cut leaves half of one plane on each side, and a face that ends in a whole plane can have very different values.", "The cut breaks 13.5 Y–Au (3.03 Å), 13.5 Y–In (3.48 Å), 6.8 Au–In (3.11 Å) and 3.4 Au–Au (2.87 Å) bonds per nm², for the two new faces together.", "The slab is bare and stoichiometric. A learned potential (PET-OMat) chose its cut and starting positions, from which r²SCAN relaxed it. A reconstruction may have been missed, and no other thickness was tried.", "The values leave out spin–orbit coupling."], "values": {"surface_energy_J_per_m2": 1.2, "work_function_eV": 4.13, "tensile_surface_stress_averaged_over_directions_N_per_m": 1.8, "outer_atoms_move_out_from_slab_middle_A": {"In": -0.27}}, "structure": {"cell": {"a": 7.92, "c": 3.731}, "sites": [["Y", "4g", 0.1696, 0.6696, 0], ["Au", "4h", 0.3717, 0.8717, 0.5], ["In", "2b", 0, 0, 0.5]], "relaxed_in": "r²SCAN", "starting_structure": "a calculated one from the Materials Project", "slab": {"atoms": 40, "thickness_A": 15.8, "surface_cell": {"a": 3.73, "b": 15.84, "gamma": 90.0}}}, "ground_state": {"method": "r²SCAN", "program": "dft", "energy_above_hull_meV_per_atom": 0, "magnetic_order": "none"}, "notes_on_the_results": {"notes": ["Another cut of this face gives 1.21 J/m², as the mean of its two sides."]}, "run_times": {"this_property": ["The learned potential PET-OMat, first guess at the structure, which DFT may not use (10 atoms): 6 s on 4 vCPUs (Intel Xeon).", "The learned potential PET-OMat, screening and relaxations of candidate slabs, 3 runs (at most 112 atoms): from 31 s (1 face) to 2.8 min (10 faces) on 16 vCPUs (Intel Xeon), summing to 4.4 min.", "r²SCAN relaxation in a fixed cell, 6 runs (cell with vacuum): from 56 s to 2.2 min (both of those: 30 atoms, 40 k-points, 5 steps) on 16 vCPUs (AMD EPYC), summing to 7.6 min.", "r²SCAN single point, 10 runs: from 19 s (10 atoms, 840 k-points) to 65 s (40 atoms, 60 k-points, cell with vacuum) on 16 vCPUs (AMD EPYC), summing to 7.2 min.", "Together these used 5.1 vCPU-hours.", "These runs were for 6 cuts of its faces together."]}}